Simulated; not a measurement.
{"formula": "Sc3Ir2", "space_group": "P-3m1", "property": "plasma frequency and Fermi velocity", "method": {"name": "r²SCAN", "program": "The DFT code and BoltzTraP2 26.3.1", "known_error": "In our tests on 28 metals, its plasma frequencies missed the measured ones by 13% in the median and were mostly too high, most of all in the magnets Fe and FeSn, at 1.7 and 2.6 times the measured."}, "notes": ["BoltzTraP2 interpolated the bands from 231 irreducible k-points. The sums over the Fermi surface are at 300 K, without spin–orbit coupling. The plasma frequency is Drude's, unscreened. All electrons are taken to have one mean free path λ, which isn't calculated. Correlations that make electrons heavier are left out."], "structure": {"cell": {"a": 4.481, "c": 5.605}, "sites": [["Sc", "1a", 0, 0, 0], ["Sc", "2d", "1/3", "2/3", 0.3404], ["Ir", "2d", "1/3", "2/3", 0.8346]], "relaxed_in": "r²SCAN", "starting_structure": "a calculated one from the Alexandria database"}, "values": {"plasma_frequency_eV": 3.78, "rms_fermi_velocity_1e5_m_per_s": 3.96, "resistivity_times_mean_free_path_1e-16_ohm_m2": 14.9, "lowest_plasma_frequency_eV": 3.26, "highest_plasma_frequency_eV": 4.65, "resistivity_times_mean_free_path_along_best_axis_1e-16_ohm_m2": 9.86, "resistivity_times_mean_free_path_along_worst_axis_1e-16_ohm_m2": 20.1}, "ground_state": {"method": "r²SCAN", "program": "dft", "energy_above_hull_meV_per_atom": 31, "magnetic_order": "none"}, "notes_on_the_results": {"notes": ["The plasma frequency is 3.26 eV in the ab plane and 4.65 along c, with a root mean square of 3.78. On their own k-mesh, these sums have 0.68 states per eV and atom at the Fermi level.", "The resistivity times λ is 20.1 × 10⁻¹⁶ Ω m² in the ab plane and 9.86 along c, with a harmonic mean of 14.9."]}, "run_times": {"this_property": ["r²SCAN single point with band energies, 3 runs (5 atoms, 525 k-points): from 10 s (bands at 101 k-points) to 20 s (bands at 320 k-points) on 4 vCPUs (AMD EPYC), summing to 45 s.", "BoltzTraP2, band interpolation and Boltzmann transport, 2 runs (5 atoms, 3 bands): 3 s (101 irreducible k-points) and 4 s (231 irreducible k-points) on 4 vCPUs (AMD EPYC).", "Together these used 3.5 vCPU-minutes."]}}